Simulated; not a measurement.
{"reaction": "AlMe2Et → AlMeEt + Me", "what": "Loss of Me from ethyldimethylaluminium as a radical, in the gas", "ligands": {"Me": "methyl", "Et": "ethyl"}, "about": "Each species is calculated as one uncharged molecule in vacuum, in its lowest form found, whatever its form in a real solid, liquid or vapour. Molecules are chosen to fill series, and some have never been made.", "series": ["Loss of Me from MMe2Et as a radical, in the gas", "Loss of X from AlEtX2 as a radical, in the gas", "Loss of Me from AlMe2Z as a radical, in the gas"], "method": {"program": "The DFT code, in Gaussian basis sets, with all electrons and scalar relativity (X2C).", "structures": "Shapes, conformers and spins were searched with the learned potential OrbMol-v2. The lowest few of each spin were then relaxed in PBE0-D3(BJ), which also gave the harmonic vibrations. That used x2c-TZVPPall on C and H, and the energies' basis on other atoms.", "energies": "Single points on those structures, each with a search for lower electronic states, in x2c-TZVPPall (quadruple zeta from K on) with added diffuse functions, and with no counterpoise correction. Open shells are unrestricted, and so is a singlet where that lowers it. Each species has the spin that is lowest in ωB97M-V, which is the main method. ωB97M(2) is a double hybrid.", "CCSD(T)": "On restricted Hartree–Fock orbitals, in x2c-TZVPPall, plus MP2's change on going to x2c-QZVPPall with added diffuse functions. Hf to Hg instead have cc-pwCVTZ-PP and cc-pwCVQZ-PP, with core potentials. The valence is correlated, with any shells just under it, and the rest is frozen. It isn't extrapolated to a complete basis.", "thermal_terms": "An ideal gas at 1 bar, of rigid rotors with PBE0-D3(BJ)'s unscaled harmonic vibrations. The entropy of modes under about 100 cm⁻¹ is damped by Grimme's formula. Only one conformer counts, so entropies and free energies of floppy molecules are rough. All the methods share these terms, and the spin–orbit shift.", "charges_and_bond_orders": "Intrinsic charges and spin populations come from the DFT code's own form of intrinsic atomic orbitals, and bond orders are Wiberg–Mayer indices in similar orbitals.", "spin_orbit_coupling": "Only degenerate radicals' first-order lowering is counted, from their PBE0 orbitals, or for a free atom from the DFT code's built-in PBE atom."}, "check_against_measurements": "This reaction counts as unchecked, as the check had too few cases like it. On 36 measured main-group bond enthalpies (nearly all to H, halogens or alkyls, and none of them to Ga or In), ωB97M-V is off by a mean of 10 kJ/mol (3.1%), and passes the marks that were set beforehand.", "check_of_the_search": "Of 139 random reactions that were searched again, with 2.5 times the effort and other random starts, 0 of 263 species and 2 of 32 saddles came out over 4 kJ/mol lower. The largest fall in a barrier was 41 kJ/mol (13%). The reaction enthalpies moved by a mean of 0.1 kJ/mol (0.04%). That leaves out 1 whose repeat hadn't ended.", "products_less_reactants": {"enthalpy_at_298_K_kJ_per_mol": {"ωB97M-V": 356.0, "PBE0-D3(BJ)": 331.1, "r²SCAN-D4": 319.3, "ωB97M(2)": 351.0, "CCSD(T)": 343.7}, "agreement": "The 5 values agree on its sign. They span 37 kJ/mol, or 10% of ωB97M-V's.", "its_parts_kJ_per_mol": {"ωB97M-V electronic energy": 368.8, "spin–orbit shift": 0.0, "PBE0-D3(BJ) zero-point energy": -16.6, "heating to 298 K": 3.8}, "PBE0-D3(BJ)_entropy_at_298_K_J_per_mol_K": 143, "ωB97M-V_Gibbs_energy_at_1_bar_kJ_per_mol": {"298 K": 313, "500 K": 283, "700 K": 253}, "D3(BJ)_dispersion's_part_of_PBE0's_value_kJ_per_mol": 5.2}, "the_broken_bond_in_PBE0-D3(BJ)": {"ligand": "Me", "distances_Å": {"Al–C": 1.958}, "bond_order": 0.83, "relaxed_force_constant_N_per_m": 225, "ligand's_intrinsic_charge_e": -0.39, "ligand's_Bader_charge_e": -0.77, "electronic_energy_to_part_the_unrelaxed_fragments_kJ_per_mol": 385, "their_relaxation_afterwards_kJ_per_mol": {"the rest": -1, "the ligand": -40}}, "ceilings_on_the_rate": {"method": "A rough ceiling, as no path was searched: the equilibrium constant, times the rate at which the two products would rejoin if every collision of hard spheres 5 Å across did so, and at most kT/h. A barrier to rejoining, a change of spin or the need to line up makes the real rate lower, perhaps by powers of ten. It's the forward rate alone, in the high-pressure limit, so a small molecule at a reactor's pressure can be far slower, and a surface far faster. The rates aren't checked against measurements, and an error of 10 kJ/mol changes one 8-fold at 300 °C. The methods share their entropies, whose error can be tenfold too, and isn't in the spread.", "200 °C": {"log10_of_the_rate_per_s": {"ωB97M-V": -21.7, "PBE0-D3(BJ)": -18.9, "r²SCAN-D4": -17.6, "ωB97M(2)": -21.1, "CCSD(T)": -20.3}, "spread_across_methods_in_powers_of_ten": 4.0, "in_ωB97M-V": {"set_by": "the products' parting", "ΔH_kJ_per_mol": 356, "log10_of_the_prefactor_of_exp(−ΔH/RT)_per_s": 17.6}}, "300 °C": {"log10_of_the_rate_per_s": {"ωB97M-V": -14.8, "PBE0-D3(BJ)": -12.5, "r²SCAN-D4": -11.5, "ωB97M(2)": -14.3, "CCSD(T)": -13.7}, "spread_across_methods_in_powers_of_ten": 3.3, "in_ωB97M-V": {"set_by": "the products' parting", "ΔH_kJ_per_mol": 355, "log10_of_the_prefactor_of_exp(−ΔH/RT)_per_s": 17.6}}, "400 °C": {"log10_of_the_rate_per_s": {"ωB97M-V": -10.0, "PBE0-D3(BJ)": -8.0, "r²SCAN-D4": -7.1, "ωB97M(2)": -9.6, "CCSD(T)": -9.0}, "spread_across_methods_in_powers_of_ten": 2.8, "in_ωB97M-V": {"set_by": "the products' parting", "ΔH_kJ_per_mol": 354, "log10_of_the_prefactor_of_exp(−ΔH/RT)_per_s": 17.5}}}, "species": [{"species": "AlMe2Et", "name": "ethyldimethylaluminium", "formula": "C4H11Al", "spin": "singlet", "starts_relaxed": {"by the learned potential": 24, "by DFT, until clearly higher": 2}, "in_PBE0-D3(BJ)": {"bonds_to_the_centre": [{"ligand": "Me", "count": 2, "distances_Å": {"Al–C": 1.958}, "bond_order": 0.83, "relaxed_force_constant_N_per_m": 225, "ligand's_intrinsic_charge_e": -0.39}, {"ligand": "Et", "count": 1, "distances_Å": {"Al–C": 1.965}, "bond_order": 0.81, "relaxed_force_constant_N_per_m": 219, "ligand's_intrinsic_charge_e": -0.38}], "angles_degrees": {"C–Al–C": [120]}, "centre's_charge_e": {"intrinsic": 1.17, "Bader": 2.29}, "dipole_moment_D": 0.1, "highest_filled_level_eV": -7.08, "orbital_gap_eV": 6.63, "zero_point_energy_kJ_per_mol": 353.7, "entropy_at_298_K_J_per_mol_K": 399, "strongest_harmonic_infrared_bands_[cm⁻¹,km/mol]": [[684, 75], [704, 119], [748, 157], [1216, 69], [3029, 60]], "atoms_Å": "Al 0.000 0.000 0.000; C -1.212 -1.406 0.624; H -1.972 -1.634 -0.131; H -1.759 -1.080 1.515; H -0.702 -2.338 0.874; C -0.721 1.736 -0.547; H -0.802 2.397 0.323; H -0.079 2.249 -1.268; H -1.724 1.660 -0.975; C 2.795 0.810 -0.626; C 1.940 -0.307 -0.030; H 2.540 0.997 -1.672; H 2.650 1.755 -0.097; H 3.865 0.583 -0.593; H 2.254 -0.511 1.003; H 2.128 -1.253 -0.555"}}, {"species": "AlMeEt", "name": "ethyl(methyl)aluminium", "formula": "C3H8Al", "spin": "doublet", "⟨S²⟩_in_ωB97M-V": 0.751, "starts_relaxed": {"by the learned potential": 24, "by DFT, until clearly higher": 3}, "in_PBE0-D3(BJ)": {"bonds_to_the_centre": [{"ligand": "Me", "count": 1, "distances_Å": {"Al–C": 1.971}, "bond_order": 0.87, "relaxed_force_constant_N_per_m": 206, "ligand's_intrinsic_charge_e": -0.37}, {"ligand": "Et", "count": 1, "distances_Å": {"Al–C": 1.979}, "bond_order": 0.85, "relaxed_force_constant_N_per_m": 196, "ligand's_intrinsic_charge_e": -0.36}], "angles_degrees": {"C–Al–C": [117]}, "centre's_charge_e": {"intrinsic": 0.73, "Bader": 1.48}, "centre's_intrinsic_spin_population": 0.81, "dipole_moment_D": 0.49, "highest_filled_level_eV": -4.96, "orbital_gap_eV": 3.16, "zero_point_energy_kJ_per_mol": 258.9, "entropy_at_298_K_J_per_mol_K": 347, "strongest_harmonic_infrared_bands_[cm⁻¹,km/mol]": [[619, 54], [686, 54], [3034, 64], [3095, 35], [3108, 31]], "atoms_Å": "Al 0.000 0.000 0.000; C 1.791 -0.385 -0.727; H 2.511 -0.478 0.094; H 1.842 -1.294 -1.327; H 2.122 0.453 -1.350; C -1.534 1.940 1.744; C -0.172 1.600 1.152; H -1.505 2.843 2.360; H -2.281 2.105 0.963; H -1.912 1.130 2.373; H 0.208 2.436 0.548; H 0.574 1.467 1.949"}}, {"species": "Me", "name": "methyl radical", "formula": "CH3", "smiles": "[CH3]", "spin": "doublet", "⟨S²⟩_in_ωB97M-V": 0.753}], "run_times": ["search over shapes, conformers and spins, with the learned potential OrbMol-v2, 3 runs (4 to 16 atoms): 14 to 60 s each on 4 vCPUs (AMD EPYC).", "PBE0-D3(BJ) relaxations and vibrations, in the DFT code, 3 runs (4 to 16 atoms): 14 to 198 s each on 4 vCPUs (AMD EPYC, Intel Xeon).", "single points in four functionals, with PBE0's charges and bond orders, in the DFT code, 3 runs (4 to 16 atoms): 15 to 90 s each on 4 vCPUs (AMD EPYC).", "CCSD(T) in a triple-zeta basis, and MP2 in a quadruple-zeta one, in the DFT code (16 atoms): 47 s on 16 vCPUs (AMD EPYC).", "CCSD(T) in a triple-zeta basis, and MP2 in a quadruple-zeta one, in the DFT code (12 atoms): 103 s on 8 vCPUs (AMD EPYC).", "CCSD(T) in a triple-zeta basis, and MP2 in a quadruple-zeta one, in the DFT code (4 atoms): 4 s on 4 vCPUs (AMD EPYC).", "PBE0-D3(BJ) single points of the two unrelaxed fragments, in the DFT code (12 atoms): 9 s on 4 vCPUs (AMD EPYC)."]}